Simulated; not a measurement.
{"formula": "SrZr2F11", "space_group": "Ibam", "property": "Bader charges", "method": {"name": "r²SCAN, with Bader's analysis of the density", "program": "our DFT code", "known_error": "In our tests on over 100 crystals, our DFT code's and VASP's mean charges of an element differed by 0.01 e in the median, and by about 0.3 e at most, in perchlorates, where our DFT code's match a calculation with all the electrons."}, "notes": ["Sites are numbered by element in the order of the structure's list, and are given only where an element's atoms differ by 0.05 e or more.", "A Bader charge is not an oxidation state: in a salt it's usually smaller, and in an alloy it also counts how the atoms share the space.", "Our own script averages the atoms' charges, and gives any maximum of the density on a bond between two like atoms of a non-metal or metalloid to those atoms.", "Electrons between the atoms, as in an electride, count as an atom's unless the density has a maximum there.", "The remaining notes are on the crystal's structure and ground state.", "r²SCAN can give a metal moments that are too large, or that the real one lacks, and can choose the wrong order."], "caution": "The crystal's structure or ground state is in some doubt; see the notes after the results.", "values": {"mean_charges_e": {"Sr": 1.77, "Zr": 2.91, "F": -0.69}, "charges_of_unlike_sites_e": {"F1": -0.71, "F2": -0.68, "F3": -0.66, "F4": -0.72}, "mean_basin_volumes_Å3": {"Sr": 16.3, "Zr": 9.7, "F": 15.7}}, "structure": {"cell": {"a": 7.865, "b": 10.337, "c": 11.238}, "sites": [["Sr", "4a", 0, 0, 0.25], ["Zr", "8j", 0.1334, 0.3224, 0], ["F", "4d", 0.5, 0, 0], ["F", "8j", 0.1292, 0.7182, 0], ["F", "16k", 0.1036, 0.1874, 0.13], ["F", "16k", 0.241, 0.0813, 0.3728]], "relaxed_in": "r²SCAN", "starting_structure": "a calculated one from the Alexandria database"}, "ground_state": {"method": "r²SCAN", "program": "our DFT code", "energy_above_hull_meV_per_atom": 96, "magnetic_order": "ferromagnetic", "kind_of_order_is_decided_in_this_method": false}, "notes_on_the_results": {"notes": ["The basins leave out 9% of the cell, where the density is under 0.001 electrons per bohr³.", "The remaining notes are on the crystal's structure and ground state.", "The magnetic order is undecided, since a rougher run with opposed spins, which are slight within the atomic spheres, ended near or below parallel spins and wasn't followed up.", "The ground state's Fermi level lies about 0.1 eV below a gap of about 6.7 eV, with 2 holes between them for every 28 atoms. The crystal's carriers and moments are those of holes in its anions' p bands. A functional without exact exchange spreads such holes too far, and so can a hybrid on the same symmetric structure. A real crystal would probably trap them, on single anions or in bonds between two, and not be a magnetic metal."]}, "run_times": {"this_property": ["Our DFT code, r²SCAN single point with Bader charges (28 atoms, 256 k-points, spin-polarised): 73 s on 16 vCPUs (AMD EPYC)."]}}